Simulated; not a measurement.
{"formula": "Y2Pd12Ga7", "space_group": "P-3", "property": "orbital make-up of the electronic states", "method": {"name": "r²SCAN, with Löwdin's projections of the states", "program": "our DFT code", "known_error": "In our tests on 61 crystals, our DFT code and VASP agreed within 0.05 eV on a centre and 1 point on a share nine times in ten, but another choice of orbitals often changes a share by 10 to 60% of itself, and typically moves a centre by 0.1 eV, or by 0.3 for an early metal's d and 0.7 for a metal's p."}, "notes": ["Our DFT code projects the states on free atoms' orbitals, made orthogonal by Löwdin's method, and our own script averages over energy, so counts and shares are approximate.", "A shell's centre is the mean energy of the middle 80% of its filled states, over all its element's atoms, and its marks are the means around their 10% and 90% points. Its count includes its share of the bonds, so a formally empty shell has one too.", "Energies are from the Fermi level, and states are counted down to −12 eV, or −17 for Y 4d, Ga 4s and Ga 4p. A shell may have gaps between its marks, so its centre is a mean and needn't be a level. Weight in a distant band can pull a mark far out, and the centre too.", "Densities of states are of both spins, and are converged to about 5%, except beside narrow peaks and in dips. Those at the Fermi level are averaged over about 0.1 eV, so beside a steep edge they take in its tail.", "The rest of the states lies in shells that aren't named, such as most elements' outer s, or in no orbital, as between the atoms. Most metals' empty p shells aren't projected on, so their neighbours' counts and shares take in part of that weight.", "The d shell of Y is wide enough to take in part of the neighbours' states, so its weight in the filled states and at the Fermi level can be too high."], "structure": {"cell": {"a": 10.173, "c": 3.874}, "sites": [["Y", "2d", "1/3", "2/3", 0.2552], ["Pd", "6g", 0.0646, 0.4444, 0.7492], ["Pd", "6g", 0.1168, 0.2596, 0.2548], ["Ga", "1a", 0, 0, 0], ["Ga", "6g", 0.1146, 0.7115, 0.7538]], "relaxed_in": "r²SCAN", "starting_structure": "a calculated one from the Alexandria database"}, "values": {"filled_shells": {"Y 4d": {"electrons_per_atom": 1.8, "centre_eV": -2.72, "lower_mark_eV": -6.7, "upper_mark_eV": -0.3}, "Pd 4d": {"electrons_per_atom": 9.3, "centre_eV": -3.29, "lower_mark_eV": -4.9, "upper_mark_eV": -1.8}, "Ga 4s": {"electrons_per_atom": 1.2, "centre_eV": -7.01, "lower_mark_eV": -8.6, "upper_mark_eV": -1.7}, "Ga 4p": {"electrons_per_atom": 2.1, "centre_eV": -3.42, "lower_mark_eV": -5.7, "upper_mark_eV": -0.6}}, "states_at_the_fermi_level_per_eV_per_atom": 0.44, "mean_states_per_eV_per_atom_in_ranges_from_the_fermi_level": {"−1.5 to 0 eV": 0.4, "−0.3 to 0 eV": 0.35, "0 to 0.3 eV": 0.51, "0 to 1.5 eV": 0.42}, "shares_at_the_fermi_level_percent": {"Pd 4d": 34, "Ga 4p": 32, "Y 4d": 20, "Ga 4s": 5, "the rest": 9}, "states_at_the_fermi_level_per_eV_per_atom_of_its_element": {"Y 4d": 0.94, "Pd 4d": 0.26, "Ga 4s": 0.07, "Ga 4p": 0.42}}, "ground_state": {"method": "r²SCAN", "program": "our DFT code", "energy_above_hull_meV_per_atom": 38, "magnetic_order": "none"}, "notes_on_the_results": {"notes": ["Within 1.5 eV of the Fermi level the density of states, per eV and atom and averaged over about 0.1 eV, is highest (0.55) at the lower end of that range. Within 1.5 eV of the Fermi level it is lowest (0.29) at +0.65 eV."]}, "run_times": {"this_property": ["Our DFT code, r²SCAN single point with density of states (21 atoms, 144 k-points, 1,088-point k-mesh for the density of states): 2.3 min on 16 vCPUs (Intel Xeon)."]}}